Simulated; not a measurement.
{"step": "SiO* → O* + Si*", "face": "Mo₃Si(110)", "about": "Part of a network of reactions for the thermal atomic layer deposition of Mo3Si on itself. The slab was cut from the crystal at rev-vdW-DF2's lattice (a = 4.891 Å), and is 6.7 Å thick, with its lowest 44% of atoms held and Si outermost. In rev-vdW-DF2 it had the lowest surface energy of 15 endings of 5 low-index faces that aren't polar, each in its smallest cell, at chemical potentials midway between those of the film's equilibria with its two neighbouring solids. In rev-vdW-DF2's tests of this slab with Cl, CO and an adatom, a finer k-mesh than the energies' moved an energy of adsorption by up to 0.008 eV (0.5%), a wider cell (where the site was the same) by 0.005 eV (0.3%), and more held layers by 0.05 eV (3.1%), where the percentages are of those energies' mean size.", "method": "Plane-wave PAW DFT in our DFT code. rev-vdW-DF2 made the structures and vibrations, from starts that learned potentials proposed, and r²SCAN+rVV10, optB88-vdW and RPBE are single points on those structures. optB88-vdW is close kin to rev-vdW-DF2, so their agreement shows little, and RPBE has no dispersion, so it binds large fragments too weakly. A star marks what is adsorbed. Each fragment is alone in its cell on a clean face, where a film that grows is crowded and rough. Energies are electronic, with no zero-point energy unless they say so. The slab is Mo48Si24, with its lowest 32 atoms held, in a cell of 1.35 nm² by 22.5 Å, with a dipole correction. Its k-mesh is 2×2 shifted for structures and 3×3 shifted for energies, which are extrapolated from a Gaussian smearing of 0.2 eV. Each energy had a search for lower electronic states. rev-vdW-DF2's also tested for a magnet, and the other methods have spin only where it found one. Wavenumbers are with the slab held still, so by the reduced mass the stretch of a bond to one of its atoms is too low, by up to about half where that atom is much the lighter. Reactants and products are each at their lowest found, and apart, from runs that aren't among those timed here. Free molecules and solids were relaxed in rev-vdW-DF2 too, in cells and meshes of their own, and each method has one cutoff for them and the slab. Atoms count as bonded within 1.22 times the sum of their covalent radii plus 0.1 Å, and hollows of different stacking aren't told apart.", "search": "The learned potential PET-MAD began 18 scans and 40 guesses with the bonds half made, and refined the lowest, which it also tried at 24 other places. Another learned potential climbed from 32 copies of the lowest tops. DFT tried 4 of the lowest paths, and a lower one may exist. Moves between sites and conformers are taken to be faster than the step. One calculator jumped between all these structures, which is the likely cause of any warning on its trajectory's energy.", "known_errors": ["Against 15 barriers of small molecules on Ru, Rh, Ir and NiAl, derived from measurements (three are those of functionals that match molecular beams, one of them RPBE), the mean absolute error was 0.41 eV (46% of the mean size) in rev-vdW-DF2, 0.50 (55%) in r²SCAN+rVV10, 0.35 (39%) in optB88-vdW and 0.16 (18%) in RPBE. On average rev-vdW-DF2 put the 7 from the gas 0.56 eV (77%) too low, the 5 splittings on the surface 0.29 eV (31%) too low and the 3 recombinations 0.28 eV (22%) too high. In rev-vdW-DF2, 29 differences between them of over 0.2 eV (0.87 on average) were 58% off, and 86% had the right sign. So rev-vdW-DF2 missed our pass mark (0.2 eV and 25%, with differences under 50% off and 85% right in sign). RPBE met it. Trends between faces are barely tested. No measured case had a halogen, a precursor or a large ligand, or was on Mo or a silicide.", "No measured case had B, Si, P, a bare cluster or a C–C scission, and the error in an energy of formation grows with each atom.", "A random 162 steps were searched again on PET-MAD alone, about three times as hard and from another seed. In rev-vdW-DF2 its top was over 0.1 eV lower (about 14% of a typical barrier) in 24, and that much higher in 11. Only 10 of the lower ones were converged saddles that lead to the products, and those were at most 0.5 eV lower.", "As a test of the program alone, VASP made r²SCAN+rVV10 single points on the same structures for 1099 steps of smaller fragments without spin. Its barriers differed from our DFT code's by a mean 0.004 eV (0.6% of their mean size), and by at most 0.03."], "outcome": "The top is a saddle that was converged on DFT's forces, with a negative curvature along its mode. DFT relaxations from its two sides gave the structures before and after it. Those could stop at 0.05 eV/Å, so either may be a shelf and no true minimum.", "top_above_the_reactants_eV": {"rev-vdW-DF2": 0.72, "r²SCAN+rVV10": 0.84, "optB88-vdW": 0.72, "RPBE": 0.93, "range": "0.21 eV, 26% of their mean size (0.12 eV without RPBE)"}, "top_above_the_free_molecule_eV": {"rev-vdW-DF2": -1.97, "r²SCAN+rVV10": -2.27, "optB88-vdW": -1.8, "RPBE": -1.23, "range": "1.04 eV, 57% of their mean size (0.47 eV without RPBE)", "signs": "agree"}, "reaction_energy_eV": {"rev-vdW-DF2": 0.15, "r²SCAN+rVV10": 0.24, "optB88-vdW": 0.15, "RPBE": 0.25, "range": "0.10 eV, 51% of their mean size (0.09 eV without RPBE)", "signs": "agree"}, "rates": {"about": "By transition-state theory, at kT/h over the highest in free energy of the top and the two sides, with no tunnelling, diffusion or count of equivalent paths. Where two fragments meet, a constant is per site, and is to be multiplied by both coverages. The adsorbate's atoms vibrate harmonically on a rigid slab, with imaginary modes and those under 50 cm⁻¹ raised to that, which understates the entropy of what is loosely bound.", "°C": [200, 300, 400], "forward": {"rev-vdW-DF2_zero_point_change_to_the_top_eV": -0.03, "rev-vdW-DF2_prefactor_over_the_top_at_300_°C_per_s": "2.3e+12", "log10_rate_constant_per_s": {"rev-vdW-DF2": [4.9, 6.2, 7.1], "r²SCAN+rVV10": [3.7, 5.2, 6.3], "optB88-vdW": [4.9, 6.3, 7.2], "RPBE": [2.7, 4.4, 5.6], "range": [2.2, 1.9, 1.6], "range_without_RPBE": [1.2, 1.1, 0.9]}}, "backward": {"rev-vdW-DF2_zero_point_change_to_the_top_eV": -0.01, "rev-vdW-DF2_prefactor_over_the_top_at_300_°C_per_s": "3.4e+12", "log10_rate_constant_per_s": {"rev-vdW-DF2": [6.6, 7.7, 8.4], "r²SCAN+rVV10": [6.3, 7.4, 8.2], "optB88-vdW": [6.6, 7.6, 8.4], "RPBE": [5.5, 6.8, 7.6], "range": [1.1, 0.9, 0.8], "range_without_RPBE": [0.3, 0.3, 0.2]}}, "from_the_gas": {"about": "Of an ideal gas that is trapped at every collision, and then either leaves or takes this step, on 15 sites a nm².", "collisions_per_site_and_s_at_10_Pa": [12000.0, 11000.0, 10000.0], "log10_chance_per_collision": {"rev-vdW-DF2": [0.0, 0.0, 0.0], "r²SCAN+rVV10": [0.0, 0.0, 0.0], "optB88-vdW": [0.0, 0.0, 0.0], "RPBE": [0.0, 0.0, 0.0], "range": [0.0, 0.0, 0.0], "range_without_RPBE": [0.0, 0.0, 0.0]}}}, "in_rev-vdW-DF2": {"apart": {"SiO*": "O to 1 Si; Si to 3 Mo and 3 Si", "O*": "O to 2 Mo and 1 Si", "Si*": "Si to 3 Mo and 1 Si"}, "along_the_path": {"before": {"eV_against_the_top_on_the_structures_mesh": -0.51, "parting_O1–Si2_Å": 1.71, "bonded": "O to 1 Si; Si to 2 Mo and 2 Si"}, "top": {"eV_against_the_top_on_the_structures_mesh": 0.0, "parting_O1–Si2_Å": 2.29, "bonded": "O to 2 Mo and 1 Si; Si to 3 Mo and 2 Si"}, "after": {"eV_against_the_top_on_the_structures_mesh": -0.08, "parting_O1–Si2_Å": 2.87, "bonded": "O to 2 Mo and 1 Si; Si to 3 Mo and 2 Si"}}, "at_the_top": {"bonds_to_the_slab_Å": {"O1–Si(s)": [1.71], "O1–Mo(s)": [2.3, 2.3], "Si2–Si(s)": [2.4, 2.87], "Si2–Mo(s)": [2.52, 2.7, 2.83]}, "bader_charge_e": -1.31, "bader_charges_e": {"O1": -1.4, "Si2": 0.09}, "work_function_eV": {"clean": 4.7, "with_it": 4.75}, "d_band_centre_of_the_bonded_atoms_when_clean_eV": -0.37, "largest_move_of_a_slab_atom_Å": 0.17, "wavenumbers_cm-1": "148i 204 256 283 291 561", "structure_Å": "O1 0.00 0.00 0.39; Si2 1.92 -1.14 0.87; Mo(s) -1.22 0.51 -1.49; Mo(s) 0.78 -0.91 -1.57; Si(s) 0.90 1.42 0.09; Mo(s) 2.79 -2.31 -1.56; Mo(s) 3.27 0.44 -0.56; Si(s) 0.76 -3.10 0.12"}}, "notes": ["No barrier was sought between the gas and its adsorbed state."], "run_times": ["a search for a fragment's poses with the learned potential PET-MAD (74 atoms): 192 s on 16 vCPUs (AMD EPYC).", "a search for a step's saddles with the learned potential PET-MAD (74 atoms): 311 s on 16 vCPUs (AMD EPYC).", "rev-vdW-DF2 search for a saddle and its ends in our DFT code, with the learned potential PET-MAD choosing the steps, 2 runs (74 atoms): 305 to 670 s each on 16 vCPUs (AMD EPYC).", "rev-vdW-DF2 relaxation of a slab in our DFT code (72 atoms): 31 s on 16 vCPUs (AMD EPYC).", "rev-vdW-DF2 single point on a slab in our DFT code, with a search for lower electronic states, 3 runs (72 to 74 atoms): 19 to 355 s each on 16 vCPUs (AMD EPYC).", "r²SCAN+rVV10 single point on a slab in our DFT code, with a search for lower electronic states, 2 runs (72 to 74 atoms): 95 to 199 s each on 16 vCPUs (AMD EPYC).", "optB88-vdW single point on a slab in our DFT code, with a search for lower electronic states, 2 runs (72 to 74 atoms): 30 to 72 s each on 16 vCPUs (AMD EPYC).", "RPBE single point on a slab in our DFT code, with a search for lower electronic states, 2 runs (72 to 74 atoms): 31 to 39 s each on 16 vCPUs (AMD EPYC).", "searches for saddles and their ends with a learned potential, and not DFT (74 atoms): 10 s on one shared H100.", "rev-vdW-DF2 force constants of an adsorbate by finite differences in our DFT code (74 atoms): 170 s on 16 vCPUs (AMD EPYC)."]}